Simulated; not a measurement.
{"formula": "PNF2", "space_group": "Cmc2_1", "property": "point defect", "of": {"defect": "N on F's site"}, "method": {"name": "r²SCAN+rVV10 supercell at one k-point, searched from several starting structures in PBEsol, corrected for its size, and set against HSE06's band edges", "program": "VASP 6.6.1, with our DFT code for the band edges and the permittivity, and pydefect 0.10.1 for the correction"}, "notes": ["Charges from +2 to −2 were calculated, in a supercell of 64 atoms whose images lie 9.8 Å apart. There, at one mean-value k-point, away from Γ, VASP relaxed 15 defect structures with PBEsol, and then, with r²SCAN+rVV10, the best at each charge that the defect held. A relaxation stops, often at its first step in the second functional, once it is predicted to gain under 4 meV more in the first or 8 meV in the second, and that gain is counted. One that runs out of steps may have up to 50 meV left. The size correction (after Kumagai and Oba) uses a static permittivity of 2.6 to 4.9 by axis.", "The remaining notes are on the crystal's structure and ground state.", "The gap of a halide in r²SCAN+rVV10 is typically 25 to 35% too narrow, by our tests."], "caution": "Some of these results are doubtful; see the notes after them.", "values": {"host_band_gap_eV": 7.66, "stable_charges": [1, 0, -1, -2], "transition_levels": [{"charges": "+1/0", "above_valence_band_eV": 2.06, "below_conduction_band_eV": 5.6}, {"charges": "0/-1", "above_valence_band_eV": 3.5, "below_conduction_band_eV": 4.16}, {"charges": "-1/-2", "above_valence_band_eV": 4.6, "below_conduction_band_eV": 3.06}], "formation_energy_with_fermi_level_at_valence_band_top_eV": {"+1": 2.52, "0": 4.58, "-1": 8.08, "-2": 12.68}, "formation_energy_with_fermi_level_in_mid_gap_eV": 4.25, "growth_for_these_energies": {"favours_the_defect": "most", "chemical_potentials_from_elements_at_0_K_eV": {"N": -1.03, "F": -3.41}, "in_equilibrium_with": ["N₂ gas at 1000 K and 1 bar", "elemental P"]}, "opposite_growth": {"chemical_potentials_from_elements_at_0_K_eV": {"N": -1.07, "F": -3.39}, "in_equilibrium_with": ["elemental P", "solid PF₅ from the Materials Project"], "adds_to_formation_energy_eV": 0.06}, "unpaired_electrons": {"+1": 1, "0": 0, "-1": 1, "-2": 0}, "capture_of_a_carrier": {"charge_before": 0, "captures": "electron", "zero_phonon_line_eV": 4.16, "relaxation_energy_eV": 4.15, "mean_phonon_energy_meV": 39, "huang_rhys_factor": 105.3, "classical_barrier_to_nonradiative_capture_eV": 0.0, "emission_peak_if_radiative_eV": null, "emission_width_at_300_K_eV": null}}, "structure": {"cell": {"a": 8.373, "b": 5.143, "c": 4.907}, "sites": [["P", "4a", 0, 0.144, 0], ["N", "4a", 0, 0.0999, 0.3135], ["F", "8b", 0.1399, 0.3279, 0.9304]], "relaxed_in": "r²SCAN+rVV10", "starting_structure": "a calculated one from the Materials Project"}, "ground_state": {"method": "r²SCAN+rVV10", "program": "our DFT code", "energy_above_hull_meV_per_atom": 0, "magnetic_order": "none"}, "notes_on_the_results": {"notes": ["Aligned by the mean electrostatic potential, HSE06's valence-band top lies 0.71 eV below r²SCAN+rVV10's, and its conduction-band bottom 0.42 eV above r²SCAN+rVV10's, whose gap is 6.52 eV with the supercell's settings. Unless it is said below, a deep level stays put while those edges move, so its depth changes by that edge's shift.", "At a charge of −2, it has 2 P at 1.50 to 1.67 Å, where F had 1 P at 1.54 Å, and lies 0.8 Å off the site, and 2 P atoms have moved 0.8 to 1.0 Å towards the defect's site. At a charge of −1, with one unpaired electron and 84% of the atoms' spin on two N, it has 2 P at 1.58 to 1.71 Å, where F had 1 P at 1.54 Å, and lies 0.8 Å off the site, and one P atom has moved 1.0 Å towards the defect's site. At a charge of 0, it has 1 N at 1.46 Å and 1 P at 1.62 Å, where F had 1 P at 1.54 Å, and lies 0.7 Å off the site, and one N atom has moved 1.1 Å towards the defect's site. At a charge of +1, with one unpaired electron and 69% of the atoms' spin on one N, it has 1 N at 1.36 Å and 1 P at 1.69 Å, where F had 1 P at 1.54 Å, and lies 0.7 Å off the site, and one N atom has moved 1.2 Å towards the defect's site.", "At a charge of 0 the defect can capture an electron from the conduction-band bottom, which frees 4.16 eV. The atoms then move, by 9.7 amu^½ Å in mass-weighted distance, and give 4.15 eV to phonons, so the emission peaks at 0.01 eV. Of that relaxation, 0.26 eV is the correction for the cell's size, mostly for the ions' polarisation beyond it. The motion and its forces are only those within the cell. By the forces that set off that motion, the phonons' mean energy is 39 meV, and so the Huang–Rhys factor is 105. That makes the band 0.95 eV wide at half its height in the cold, and 1.19 eV at 300 K. The two states' parabolas cross 0.00 eV up, which is the classical barrier to capture without light. Any error in HSE06's gap passes into these energies. Stiff modes rule the phonons' mean energy, so the Huang–Rhys factor is a lower bound. By these energies so much of what the capture frees goes to phonons that it would hardly give light, so its peak and width are only for information. The electron is taken from its band's edge, though by this method it first traps itself in this crystal, by 1.86 eV, which would lower the zero-phonon line by as much. In our tests in GaN, this method's emission peaks were 0.15 to 0.9 eV too low.", "At a charge of −1 at least one starting structure didn't settle, or rearranged the whole cell, and is left out.", "With the Fermi level at the valence-band top, the formation energy is 4.18 eV at a charge of +2. By these runs that charge is never stable, and in a larger cell the defect may not keep it.", "F₂ and N₂ are taken as no richer than at 1000 K and 1 bar, and all else is at 0 K. With the Fermi level less than 1.32 eV below the conduction-band bottom its energy is below zero, so it would form until it had pushed the Fermi level back.", "The size correction reaches 2.2 eV, so the energy at a charge of −2 is less sure. Only the nearest neighbours are listed, so longer bonds may be left out. HSE06 often makes so wide a gap too narrow, by a few tenths of an eV or, in the widest, by over 2 eV, so levels may lie further from one edge or both than is given, and one just inside the true gap may be missed. The edges' error also passes into the formation energies of charged states, and of those with a shallow or localised carrier."], "on_the_method": {"known_error": "This sort of defect wasn't checked systematically, but donors' levels deeper than 0.1 eV were 0.4 eV from measured ones on average, and anion vacancies' 0.6 eV; formation energies were 0.5 eV off for Schottky and Frenkel pairs, nearly all in halides, and a like calculation of neutral oxygen vacancies was 0.8 eV off."}}, "run_times": {"this_property": ["Our DFT code, r²SCAN single point, 2 runs (8 atoms): 6 s (96 k-points) and 10 s (392 k-points) on 4 vCPUs (AMD EPYC).", "Our DFT code, r²SCAN single point with band energies, 2 runs (8 atoms, 96 k-points): 6 s (bands at 12 k-points) and 12 s (bands at 113 k-points) on 4 vCPUs (AMD EPYC).", "Our DFT code, HSE06 single point with band energies (8 atoms, 64 k-points, bands at 3 k-points): 26 s on 16 vCPUs (AMD EPYC).", "Our DFT code, r²SCAN single point with band energies (8 atoms, 180 k-points, bands at 4 k-points): 5 s on 4 vCPUs (AMD EPYC).", "Our DFT code, r²SCAN DFPT Γ-point phonons, permittivity and Born charges with their ground state (8 atoms, 96 k-points, further k-points of its own for the field's response): 13 s on 16 vCPUs (AMD EPYC).", "pydefect, finite-size charge corrections, 18 runs: 2 to 3 s each on 4 vCPUs (AMD EPYC), summing to 39 s.", "Its runs, timed or not, include those on the perfect crystal, and any on an element, but not those behind its hull of competing phases."]}}